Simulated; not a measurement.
{"formula": "Rb2MgZnF6", "space_group": "Fm-3m", "property": "refractive index and optical absorption", "method": {"name": "r²SCAN by independent particles, moved to HSE06's gap, without excitons, local fields, phonons or spin–orbit coupling", "program": "dft", "known_error": "In our tests on 54 crystals with direct gaps over 1.2 eV, it missed the refractive index measured below the gap by 3% on average, while Abbe numbers were about a quarter too high, and absorption near the edge was often only half the measured."}, "notes": ["The onsets rest on HSE06's gap, which is too narrow in such halides, and leave out excitons, which lower a real edge and so take back part of that error. In our tests on five, that gap lay from 1.5 eV under the measured edge of absorption to 0.3 above it.", "The remaining notes are on the crystal's structure and ground state.", "The gap of a halide in r²SCAN is typically 25 to 35% too narrow, by our tests."], "structure": {"cell": {"a": 8.166}, "sites": [["Rb", "8c", 0.25, 0.25, 0.25], ["Mg", "4a", 0, 0, 0], ["Zn", "4b", 0.5, 0.5, 0.5], ["F", "24e", 0.2475, 0, 0]], "relaxed_in": "r²SCAN", "starting_structure": "a calculated one from the Alexandria database"}, "values": {"refractive_index_at_long_wavelengths": 1.48, "electronic_permittivity": 2.18, "refractive_index_at_589_nm": 1.48, "abbe_number": 110, "onset_of_direct_absorption_at_1_per_μm_eV": 8.88, "onset_above_band_gap_eV": 0.63, "onset_of_direct_absorption_at_10_per_μm_eV": 9.27, "direct_absorption_at_589_nm_per_μm": 0, "efficiency_of_an_ideal_solar_cell_0.5_μm_thick_by_direct_absorption_percent": 0.0}, "ground_state": {"method": "r²SCAN", "program": "dft", "energy_above_hull_meV_per_atom": 1, "magnetic_order": "none"}, "notes_on_the_results": {"notes": ["Every transition is moved up by 1.66 eV, which makes the least direct gap 8.25 eV, as in HSE06. That is also its band gap.", "The transition across r²SCAN's least direct gap, at Γ, is forbidden or nearly so: its Kane energy 2|p|²/m is under 0.01 eV. The first transition at that point whose mean Kane energy is 1 eV or more lies 0.66 eV higher.", "Direct absorption that is under 1 per μm, but can still matter in a thick piece, begins at the least direct gap of 8.25 eV.", "Up to 15 eV, the mean ε₂, smoothed by 0.1 eV, has peaks of 0.89 at 10.6 eV, 1.6 at 12.0 eV, 1.9 at 12.9 eV and 1.9 at 13.9 eV."]}, "run_times": {"this_property": ["HSE06 single point (10 atoms, 4×4×4 k-mesh): 12 s on 16 vCPUs (Intel Xeon).", "r²SCAN single point with independent-particle optics (10 atoms, 5×5×5 k-mesh, 76 bands, k·p interpolation between the k-points): 24 s on 4 vCPUs (Intel Xeon).", "r²SCAN single point with independent-particle optics (10 atoms, 5×5×5 k-mesh, 1 k-point for the optics, 23 empty bands): 8 s on 4 vCPUs (Intel Xeon).", "Together these used 5.3 vCPU-minutes."]}}